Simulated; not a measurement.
{"formula": "La3Te4", "space_group": "I-43d", "property": "formation and cohesive energy", "units": {"formation energy": "eV per atom", "cohesive energy": "eV per atom"}, "notes": ["The measured volume is a single paper's, mostly at room temperature, and other papers' can differ from it by 1 or 2%.", "These energies are for 0 K, without zero-point motion, and without spin–orbit coupling unless their method names it.", "The starting structure is a measured one from the Crystallography Open Database, with 14 atoms in the primitive cell.", "A method without structure_from relaxed the crystal itself. Its time sums all of its runs on this crystal, with any search of magnetic orders. A method with structure_from starts from that ground state, whose runs its time leaves out, and so does one with relaxed_again_from, which then relaxes the crystal by its own method. Runs on elements and free atoms, which many crystals share, are mostly left out too. Machines differ, so like runs' times can differ severalfold. K-points are counted before symmetry."], "calculated": {"the local density approximation": [{"method": "LDA", "program": "our DFT code", "notes": ["Its PAW files were made for PBE, and in tests two programs' LDA formation energies typically differed by 0.01 eV per atom, and by 0.02 in oxides."], "values": {"formation energy": -1.636}, "volume_above_measured_percent": -5.2, "vCPU_hours": 2.0, "longest_run": "Our DFT code, LDA single point (28 atoms, 64 k-points, spin-polarised, light settings): 4.3 min on 16 vCPUs (AMD EPYC)"}], "GGAs": [{"method": "AM05", "program": "VASP 6.6.1", "values": {"formation energy": -1.604}, "volume_above_measured_percent": -2.5}, {"method": "BLYP", "program": "our DFT code", "values": {"formation energy": -1.597}, "volume_above_measured_percent": 10.6, "vCPU_hours": 1.5, "longest_run": "Our DFT code, BLYP relaxation (14 atoms, 5×5×5 k-mesh, 6 steps): 3.3 min on 4 vCPUs (Intel Xeon)"}, {"method": "PBE", "program": "VASP 6.6.1", "values": {"formation energy": -1.602}, "volume_above_measured_percent": 2.3}, {"method": "PBE", "program": "our DFT code", "values": {"formation energy": -1.602}, "volume_above_measured_percent": 2.2, "vCPU_hours": 1.6, "longest_run": "Our DFT code, PBE single point (14 atoms, 5×5×5 k-mesh, spin-polarised, light settings): 2.7 min on 4 vCPUs (Intel Xeon)"}, {"method": "PBEsol", "program": "our DFT code", "values": {"formation energy": -1.621}, "volume_above_measured_percent": -2.9, "vCPU_hours": 1.5, "longest_run": "Our DFT code, PBEsol relaxation (14 atoms, 5×5×5 k-mesh, 5 steps): 2.4 min on 4 vCPUs (Intel Xeon)"}, {"method": "PBEsol", "program": "VASP 6.6.1", "values": {"formation energy": -1.62}, "volume_above_measured_percent": -2.8}, {"method": "revPBE", "program": "our DFT code", "values": {"formation energy": -1.589}, "volume_above_measured_percent": 4.6, "vCPU_hours": 1.8, "longest_run": "Our DFT code, revPBE single point (14 atoms, 5×5×5 k-mesh, spin-polarised, light settings): 2.8 min on 4 vCPUs (Intel Xeon)"}, {"method": "RPBE", "program": "our DFT code", "values": {"formation energy": -1.568}, "volume_above_measured_percent": 5.6, "vCPU_hours": 1.9, "longest_run": "Our DFT code, RPBE single point (28 atoms, 64 k-points, spin-polarised, light settings): 2.4 min on 16 vCPUs (AMD EPYC)"}], "GGAs with dispersion forces": [{"method": "BEEF-vdW", "program": "VASP 6.6.1", "values": {"formation energy": -1.594}, "volume_above_measured_percent": 4.5}, {"method": "optB86b-vdW", "program": "VASP 6.6.1", "values": {"formation energy": -1.644}, "volume_above_measured_percent": -0.2}, {"method": "optB88-vdW", "program": "VASP 6.6.1", "values": {"formation energy": -1.659}, "volume_above_measured_percent": 2.4}, {"method": "PBE+D3", "program": "our DFT code", "values": {"formation energy": -1.637}, "volume_above_measured_percent": -2.2, "vCPU_hours": 1.4, "longest_run": "Our DFT code, PBE+D3 single point (28 atoms, 64 k-points, spin-polarised, light settings): 93 s on 16 vCPUs (AMD EPYC)"}, {"method": "rev-vdW-DF2", "program": "VASP 6.6.1", "values": {"formation energy": -1.638}, "volume_above_measured_percent": 0.1}, {"method": "revPBE+D3", "program": "our DFT code", "values": {"formation energy": -1.646}, "volume_above_measured_percent": -3.7, "vCPU_hours": 1.3, "longest_run": "Our DFT code, revPBE+D3 single point (28 atoms, 64 k-points, spin-polarised, light settings): 91 s on 16 vCPUs (AMD EPYC)"}, {"method": "rVV10", "program": "VASP 6.6.1", "values": {"formation energy": -1.568}, "volume_above_measured_percent": 5.5}, {"method": "vdW-DF-cx", "program": "VASP 6.6.1", "values": {"formation energy": -1.645}, "volume_above_measured_percent": -1.9}, {"method": "vdW-DF2", "program": "VASP 6.6.1", "values": {"formation energy": -1.593}, "volume_above_measured_percent": 13.8}, {"method": "vdW-DF3-opt2", "program": "VASP 6.6.1", "values": {"formation energy": -1.639}, "volume_above_measured_percent": -0.4}], "meta-GGAs": [{"method": "LAK", "program": "VASP 6.6.1", "values": {"formation energy": -1.661}, "volume_above_measured_percent": 8.9, "notes_on_the_results": {"notes": ["Its formation energy is from double hcp La (space group P6_3/mmc, antiferromagnetic in LAK, unlike the real metal) and trigonal Te (space group P3_121)."]}}, {"method": "MS2", "program": "VASP 6.6.1", "values": {"formation energy": -1.7}, "volume_above_measured_percent": -0.9}, {"method": "revTPSS", "program": "VASP 6.6.1", "notes": ["In our tests this functional took one or more elements, which it isn't run on, to energies that seem too low by over 0.1 eV per atom. A compound could do the same."], "values": {"formation energy": -1.708}, "volume_above_measured_percent": -0.1}, {"method": "r²SCAN", "program": "our DFT code", "values": {"formation energy": -1.856, "cohesive energy": 4.84}, "volume_above_measured_percent": 3.1, "vCPU_hours": 3.1, "longest_run": "Our DFT code, r²SCAN single point (28 atoms, 64 k-points, spin-polarised, light settings): 3.0 min on 16 vCPUs (AMD EPYC)"}, {"method": "r²SCAN", "program": "VASP 6.6.1", "values": {"formation energy": -1.858, "cohesive energy": 4.84}, "volume_above_measured_percent": 3.1}, {"method": "r²SCAN", "program": "ABINIT 10.8.3", "values": {"formation energy": -1.85}, "volume_above_measured_percent": 3.2}, {"method": "r²SCAN+D3", "program": "our DFT code", "values": {"formation energy": -1.878}, "volume_above_measured_percent": 0.9, "vCPU_hours": 2.5, "longest_run": "Our DFT code, r²SCAN+D3 single point (28 atoms, 64 k-points, spin-polarised, light settings): 2.9 min on 16 vCPUs (AMD EPYC)"}, {"method": "r²SCAN+D4", "program": "our DFT code", "values": {"formation energy": -1.873}, "volume_above_measured_percent": 1.8, "vCPU_hours": 2.9, "longest_run": "Our DFT code, r²SCAN+D4 single point (28 atoms, 54 k-points, spin-polarised, light settings): 3.0 min on 16 vCPUs (Intel Xeon)"}, {"method": "r²SCAN+rVV10", "program": "our DFT code", "values": {"formation energy": -1.871, "cohesive energy": 5.11}, "volume_above_measured_percent": 1.2, "vCPU_hours": 3.1, "longest_run": "Our DFT code, r²SCAN+rVV10 single point (28 atoms, 64 k-points, spin-polarised, light settings): 2.8 min on 16 vCPUs (AMD EPYC)"}, {"method": "SCAN", "program": "VASP 6.6.1", "values": {"formation energy": -1.771}, "volume_above_measured_percent": 2.3}, {"method": "r²SCAN+rVV10, corrected for spin–orbit coupling", "program": "our DFT code", "structure_from": "r²SCAN+rVV10", "spin_orbit_shift_from": {"formation energy": "r²SCAN+rVV10+SOC in our DFT code"}, "values": {"formation energy": -1.864}, "vCPU_hours": 0.59, "longest_run": "Our DFT code, r²SCAN+rVV10+SOC single point with density of states (14 atoms, 4×4×4 k-mesh, 8×8×8 k-mesh for the density of states): 2.2 min on 16 vCPUs (AMD EPYC)"}, {"method": "r²SCAN, corrected for spin–orbit coupling", "program": "our DFT code", "structure_from": "r²SCAN", "spin_orbit_shift_from": {"formation energy": "r²SCAN+SOC in our DFT code"}, "values": {"formation energy": -1.849}, "vCPU_hours": 0.72, "longest_run": "Our DFT code, r²SCAN+SOC single point with density of states (14 atoms, 4×4×4 k-mesh, 8×8×8 k-mesh for the density of states): 2.7 min on 16 vCPUs (AMD EPYC)"}], "hybrid functionals": [{"method": "B3LYP", "program": "our DFT code", "values": {"formation energy": -1.784}, "volume_above_measured_percent": 7.4, "vCPU_hours": 4.2, "longest_run": "Our DFT code, B3LYP relaxation (14 atoms, 3×3×3 k-mesh, 5 steps): 3.9 min on 16 vCPUs (AMD EPYC)"}, {"method": "HSE06", "program": "our DFT code", "values": {"formation energy": -1.834}, "volume_above_measured_percent": 1.0, "vCPU_hours": 5.8, "longest_run": "Our DFT code, HSE06 relaxation (14 atoms, 3×3×3 k-mesh, 4 steps): 9.6 min on 16 vCPUs (Intel Xeon)"}, {"method": "HSE06", "program": "VASP 6.6.1", "values": {"formation energy": -1.843}, "volume_above_measured_percent": 0.4}, {"method": "HSE06+D3", "program": "our DFT code", "values": {"formation energy": -1.907}, "volume_above_measured_percent": -5.3, "vCPU_hours": 8.3, "longest_run": "Our DFT code, r²SCAN+U single point (28 atoms, 64 k-points, spin-polarised, light settings): 4.8 min on 16 vCPUs (AMD EPYC)"}, {"method": "HSEsol", "program": "our DFT code", "values": {"formation energy": -1.855}, "volume_above_measured_percent": -2.1, "vCPU_hours": 4.5, "longest_run": "Our DFT code, HSEsol relaxation (14 atoms, 3×3×3 k-mesh, 5 steps): 5.2 min on 16 vCPUs (Intel Xeon)"}, {"method": "PBE0", "program": "our DFT code", "values": {"formation energy": -1.855}, "volume_above_measured_percent": 1.1, "vCPU_hours": 4.5, "longest_run": "Our DFT code, PBE0 relaxation (14 atoms, 3×3×3 k-mesh, 4 steps): 5.1 min on 16 vCPUs (Intel Xeon)"}, {"method": "r²SCAN0", "program": "our DFT code", "values": {"formation energy": -2.006}, "volume_above_measured_percent": 2.1, "vCPU_hours": 4.4, "longest_run": "Our DFT code, r²SCAN0 relaxation (14 atoms, 3×3×3 k-mesh, 4 steps): 4.5 min on 16 vCPUs (AMD EPYC)"}, {"method": "r²SCANh", "program": "our DFT code", "values": {"formation energy": -1.918}, "volume_above_measured_percent": 2.6, "vCPU_hours": 3.8, "longest_run": "Our DFT code, r²SCAN+U single point (28 atoms, 64 k-points, spin-polarised, light settings): 3.6 min on 16 vCPUs (AMD EPYC)"}, {"method": "HSE06, corrected for spin–orbit coupling", "program": "our DFT code", "structure_from": "HSE06", "spin_orbit_shift_from": {"formation energy": "r²SCAN+SOC in our DFT code"}, "values": {"formation energy": -1.827}, "vCPU_hours": 0.19, "longest_run": "Our DFT code, r²SCAN+SOC single point with density of states (14 atoms, 4×4×4 k-mesh, 8×8×8 k-mesh for the density of states): 43 s on 16 vCPUs (AMD EPYC)"}]}, "without_a_value": [{"methods": ["r²SCAN-L in VASP"], "why": "Our set-up doesn't run it."}, {"methods": ["OFR2 in VASP"], "why": "Our set-up doesn't run it."}]}